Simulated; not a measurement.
{"formula": "Y3SnB", "space_group": "Pm-3m", "property": "relaxed structure and formation energy", "method": {"name": "r²SCAN", "program": "dft", "known_error": "On alloys and other crystals with few anions or none in our tests, it missed measured formation enthalpies by 0.05 eV per atom and volumes by 1.5% on average. Its competing phases and elements may have used any of our builds. Put on one zero, their energies agreed within 0.13 meV per atom in nine of ten, but about one magnetic run in fifty ended in another state."}, "notes": ["A learned potential took the relaxation's first steps, and DFT finished it. No distortion of lower symmetry was looked for, except any that an order of spins or orbitals brings, so the crystal may be unstable against one.", "The values with spin–orbit coupling rest on a further run, with no atom moved. All the others leave it out.", "The hull is built from a list of measured and predicted phases of these elements, in the same method. Most of those were relaxed by a learned potential and then loosely by DFT, which in a few left the potential's cell as it was.", "In our tests the cohesive energies of 22 transition metals missed by 0.4 eV per atom on average, and a compound carries its elements' errors in proportion.", "The states at the Fermi level are averaged over about 0.1 eV.", "Our list of phases has no other structure of this formula, so none was compared.", "r²SCAN puts grey tin, the reference for Sn, about 0.1 eV per atom too far below white tin, the metal (against the real difference in Mehl et al., arXiv:2010.07168). So a metal's formation energy can be about 0.1 eV too high for each Sn atom, as our fit to measured intermetallics also finds, with a wide scatter. That changes its energy above the hull only where elemental Sn is a competing phase."], "values": {"formation_energy_eV_per_atom": -0.598, "energy_above_hull_meV_per_atom": 53, "cohesive_energy_eV_per_atom": 4.96, "band_gap_eV": 0.0, "states_at_fermi_level_per_eV_per_atom": 0.26, "unenhanced_sommerfeld_coefficient_mJ_per_K2_per_mol_of_atoms": 0.61, "density_g_per_cm3": 5.2, "volume_Å3_per_atom": 25.31, "magnetic_order": "none", "formation_energy_with_spin_orbit_eV_per_atom": -0.599, "band_gap_with_spin_orbit_eV": 0.0, "states_at_fermi_level_with_spin_orbit_per_eV_per_atom": 0.26, "dimensions_of_bonding": 3, "is_polar": false, "nearest_neighbours_Å": {"Y–B": 2.51, "Y–Sn": 3.55}, "neighbours": {"Y": "2 B at 2.51 Å (180° apart), 8 Y at 3.55 Å and 4 Sn at 3.55 Å", "Sn": "12 Y at 3.55 Å [cuboctahedron]", "B": "6 Y at 2.51 Å [BY₆ octahedron]"}, "lowest_mixture_of_other_formulas": [{"formula": "Y5Sn3", "space_group": "P6_3/mcm", "share_of_atoms": 0.533, "formation_energy_eV_per_atom": -0.866, "structure_is_from": "the Materials Project"}, {"formula": "YB2", "space_group": "P6/mmm", "share_of_atoms": 0.3, "formation_energy_eV_per_atom": -0.629, "structure_is_from": "the Materials Project"}, {"formula": "Y", "share_of_atoms": 0.167}], "energy_above_that_mixture_meV_per_atom": 53}, "structure": {"cell": {"a": 5.02}, "sites": [["Y", "3c", 0, 0.5, 0.5], ["Sn", "1a", 0, 0, 0], ["B", "1b", 0.5, 0.5, 0.5]], "relaxed_in": "r²SCAN", "before_relaxation": {"source": "a calculated one from the Alexandria database", "space_group": "Pm-3m", "cell": {"a": 5.025}, "sites": [["Y", "3c", 0, 0.5, 0.5], ["Sn", "1a", 0, 0, 0], ["B", "1b", 0.5, 0.5, 0.5]]}}, "notes_on_the_results": {"notes": ["The formation energy is relative to hcp Y (ferromagnetic in r²SCAN, unlike the real metal; the moments lower that metal by about 40 meV per Y atom), grey Sn and α-rhombohedral B.", "The relaxed crystal is itself among the listed phases, one built by analogy with a form of Sc₃SnB.", "No lower state came from starting with parallel spins.", "It has no gap, as the valence and conduction bands overlap, by at least 0.25 eV.", "With spin–orbit coupling it has no gap, as the valence and conduction bands overlap by at least 0.23 eV. Without it there is none, as they overlap by at least 0.25 eV. The two overlaps come from different k-points, so a change in them needn't all be the coupling's."]}, "run_times": {"relaxation_and_ground_state": ["The learned potential PET-MAD, first guess at the structure, which DFT may not use (5 atoms): 10 s on 4 vCPUs (AMD EPYC).", "r²SCAN single point, 5 runs (5 atoms): from 5 s (256 k-points, light settings) to 8 s (5×5×5 k-mesh, spin-polarised) on 4 vCPUs (AMD EPYC), summing to 32 s.", "r²SCAN relaxation (5 atoms, 500 k-points, 4 steps): 8 s on 4 vCPUs (AMD EPYC).", "r²SCAN single point with band energies, 4 runs (5 atoms, 500 k-points): from 4 s (bands at 23 k-points) to 9 s (bands at 233 k-points) on 4 vCPUs (AMD EPYC), summing to 26 s.", "r²SCAN single point with density of states (5 atoms, 128 k-points, 1,024-point k-mesh for the density of states): 6 s on 4 vCPUs (AMD EPYC).", "r²SCAN+SOC single point with density of states (5 atoms, 128 k-points, 1,024-point k-mesh for the density of states): 10 s on 16 vCPUs (AMD EPYC).", "r²SCAN+SOC single point with band energies (5 atoms, 128 k-points, bands at 11 k-points): 6 s on 4 vCPUs (AMD EPYC).", "Together these used 8.5 vCPU-minutes."]}}